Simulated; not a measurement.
{"formula": "Mg3Hg", "space_group": "P6_3/mmc", "property": "optical response and colour of a metal", "method": {"name": "r²SCAN", "program": "dft", "known_error": "In our tests on 21 metals, its reflectance near 633 nm missed the measured one by 4 percentage points in the median, but by 19 to 28 in copper, TiN and AuAl₂, and in an earlier test by 38 in VN."}, "notes": ["The spectrum is that of independent particles, without local fields or spin–orbit coupling. The free electrons' damping isn't calculated, but taken as 0.1 eV. The transitions between bands are smeared by 0.1 eV, and their lifetimes, which would smooth peaks and dips, are left out.", "A reflectance is a flat surface's at normal incidence, and the colour is that of its mirror reflection in daylight. They and ε are means over polarisations. The film is free-standing and has that mean ε, and the sunlight is AM1.5G. The sphere is far smaller than the wavelength, and a value for a range is a mean over photon energy.", "The lowest plasmon is taken as the first energy at which ε₁ rises through zero with an ε₂ under 2, or under 5 if that zero is sharp. The strongest peak of energy loss can lie far higher. Over 8 eV ε₁ often grazes zero, so the plasmon can be many eV wide, and another zero could have counted. Its energy hasn't been tested against measurement."], "caution": "The crystal's structure or ground state is in some doubt; see the notes after the results.", "values": {"unscreened_plasma_energy_of_free_electrons_eV": 4.63, "least_unscreened_plasma_energy_over_polarisations_eV": 4.08, "polarisation_of_plasmon_and_onset": "across c", "lowest_plasmon_eV": 9.83, "interband_onset_eV": null, "reflectance_percent": {"450 nm": 77, "550 nm": 75, "633 nm": 74, "650 nm": 73}, "permittivity_at_633_nm": {"ε1": -20, "ε2": 43}, "interband_ε2": {"0.5 eV": 25, "0.75 eV": 10, "1 eV": 18, "1.25 eV": 37, "1.5 eV": 76, "2 eV": 41, "3 eV": 11, "5 eV": 1.7}, "plasmonic_quality_−ε1/ε2_at_633_nm": 0.46, "colour_CIELAB": {"L*": 89, "a*": 0, "b*": -2, "C*": 2}, "sunlight_absorbed_by_an_opaque_piece_percent": 31, "daylight_through_a_10_nm_film_percent": 10, "width_of_hyperbolic_range_eV": 0.0, "absorption_of_a_small_sphere_in_water_um2_per_um3": {"400 to 700 nm": 7.6, "700 to 1350 nm": 2.1}, "mean_interband_ε2_from_800_to_2500_nm": 31}, "structure": {"cell": {"a": 4.82, "c": 8.598}, "sites": [["Mg", "2b", 0, 0, 0.25], ["Mg", "4f", "1/3", "2/3", 0.5781], ["Hg", "2c", "1/3", "2/3", 0.25]], "relaxed_in": "r²SCAN", "starting_structure": "a calculated one from the Materials Project"}, "ground_state": {"method": "r²SCAN", "program": "dft", "energy_above_hull_meV_per_atom": 28, "magnetic_order": "none"}, "notes_on_the_results": {"notes": ["The free electrons' plasma energy is 4.63 eV (4.9 across c and 4.1 along c). The plasmon is given for light polarised across c, where the crystal conducts best. That polarisation's ε₁ first rises through zero at 0.85 eV, but with an ε₂ of 17 that is too damped to count as a plasmon. The lowest zero that is sharp, or has little loss, is the plasmon at 9.83 eV.", "Up to 8 eV, the mean ε₂ of the transitions between bands has a local peak of 76 at 1.5 eV. For light polarised across c, the ε₂ of the transitions between bands is already over 1 at 0.3 eV, the lowest energy that is looked at, so no onset is given. A clear window, in which it stays under 1 just above the plasmon, is looked for only where the plasmon lies under 5 eV.", "At 633 nm, depending on the polarisation, it reflects 73% across c and 75% along c, a contrast of 2 points.", "The absorption of a small sphere of it in water has no strong, clear peak between 0.5 and 5 eV, but rises to 173 μm² per μm³ by 5 eV. The sphere's plasmon needs ε₁ near −3.5 and a small ε₂.", "From 0.67 eV to 0.84 eV, ε₁ is negative for one polarisation and positive for another, and that is the widest of several such stretches. But to count as hyperbolic it has to be larger in size than ε₂ in both, and no such range is 0.05 eV wide. Within that stretch it comes nearest at 0.71 eV, where ε is −22 + 23i across c and 7.0 + 7.1i along c.", "The remaining notes are on the crystal's structure and ground state.", "Another structure of this formula, one from the Materials Project in space group P6_3/mmc too but with its atoms arranged differently, lies 14 meV per atom below the crystal."]}, "run_times": {"this_property": ["r²SCAN single point with independent-particle optics (8 atoms, 405 k-points, 50 empty bands): 13 min on 4 vCPUs (AMD EPYC)."]}}